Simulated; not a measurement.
{"material": "HfB₂ on BAs(001)", "family": "semiconductors under one contact", "design": {"semiconductor": "BAs", "face": "(001)", "contact": "HfB2"}, "name": "HfB₂ on BAs(001)", "semiconductor": "BAs", "semiconductor_face": "(001)", "contact": "HfB2", "contact_structure": "AlB₂ type", "contact_space_group": "P6/mmm", "spin": "none, so any magnetic order is left out", "terminating_element": null, "segregated_element": null, "method": "Periodic cells of alternating semiconductor and contact, each with two interfaces and its own orientation of the contact, which takes the strain. The learned potential PET-MAD chose each cell's endings and arrangement. Our DFT code then relaxed all but the semiconductor's middle in r²SCAN (PAW, 480 eV). A barrier joins r²SCAN's Fermi level to the bulk's HSE06 band edges through the electrostatic potential in that middle, with spin–orbit coupling in the valence edge. It and the interface energy are means of the cell's two interfaces. The interface energy is against the bulk semiconductor and the strained contact, whose strain energy is the learned potential's, at the chemical potentials given, which are in the middle of any range that is left free, and against the pure element for any added atoms. That with no reservoir has each cell at the potentials that favour it least, of those that the two crystals allow. A relaxation has settled once its forces are under 0.12 eV/Å and the next step promises under 0.03 eV, or once they are under 0.35 eV/Å and two steps have gained under 0.03 eV.", "check_against_measurements": {"summary": "The calculated electron barriers were compared with 84 published values, for cleanly laid metals and a few silicides on 16 semiconductors, and their difference between two semiconductors under one contact was 0.42 eV off (root mean square), or 0.38 eV without two partly finished cases. Diamond, SiC, GaN and ZnO were then set aside, as their barriers had been 0.6 to 1.2 eV off in separate checks of changing the contact, and on the other eleven it was 0.30 eV off, against 0.58 eV for predicting none, with barriers that were 0.16 eV too low on average, and nearly 0.4 eV on ZnS, ZnTe and CdTe. The difference between two contacts on one III–V crystal was worse than predicting none, and so was that between two nitrides or other such compounds on Si or Ge. On Ge, counting a later comparison, six of the seven contacts that were calculated under 0.35 eV measure 0.49 to 0.60. The ordered alloys, InAs, GaSb, AlSb, AlP, BP, BAs, BeTe, CdSe, the polar faces of CdS, compound contacts on any of these but Si and Ge, hole barriers, interface energies and the effect of changing the face are unchecked.", "properties": {"electron barrier": {"bar": "missed, with an error in a change of 0.42 eV, against a bar of 0.40 and 1.50 for predicting no change, once two partly finished cases are counted", "least_change_taken_as_resolved": "0.45 eV"}}, "failed": {"a barrier's change between two contacts on one III–V crystal": "an error in a change of 0.22 eV, against a bar of 0.40 and 0.17 for predicting no change", "a barrier's change between two nitrides or other such compounds on Si or Ge": "an error in a change of 0.36 eV, against a bar of 0.40 and 0.26 for predicting no change"}}, "notes": ["with one cell, the barrier is that of the arrangement found, and another search could give a different one", "arsenic's chemical potential is against its layers as r²SCAN relaxed them, which lie much further apart than in grey arsenic", "every interface is clean and at 0 K; the search lets the outer 3 to 4 Å of each crystal mix, which for a reactive metal can take up most or all of the contact, as that may be only 11 Å thick", "the search is short and can miss the lowest arrangement, and the barriers have no image lowering or band bending", "the k-mesh is shifted to leave out the zone's centre, so states at a band's very edge aren't sampled; a negative barrier means that the Fermi level lies in the band, and its size is rough", "VASP supplied the band edges' small steps from the k-mesh to the true extrema, and the spin–orbit shift"], "electron_barrier_eV": 1.22, "hole_barrier_eV": 0.54, "hse06_band_gap_eV": 1.76, "interface_energy_J_per_m2": 2.62, "interface_energy_with_no_reservoir_J_per_m2": 2.67, "values_are": "means over the cells", "cells_without_a_result": 0, "barrier_standard_error_eV": 0.28, "barrier_standard_error_is": "from the difference between a cell's two interfaces", "chemical_potentials_against_the_elements_eV": {"B": -0.1, "As": -0.1, "Hf": -3.01}, "cells": [{"contact_face": "(11-20)", "contact_strains_percent": [-2.7, -6.6], "area_angstrom2": 68.7, "formula": "As48B116Hf32", "electron_barrier_eV": 1.22, "hole_barrier_eV": 0.54, "interface_energy_J_per_m2": 2.62, "rough_electron_barriers_at_the_semiconductors_upper_and_lower_faces_from_the_field_in_its_middle_eV": [0.94, 1.51], "k_mesh": [4, 4, 1], "largest_force_eV_per_angstrom": 0.074, "relaxation_settled": true, "thickest_mixed_layer_angstrom": 0.0, "contact_atoms": 96, "contact_atoms_over_3.6_angstrom_from_the_semiconductors": 52, "structure_from_the_learned_potential": {"lattice_angstrom": [[6.769, 0.0, 0.0], [0.0, 10.154, 0.0], [1.633, -3.729, 33.23]], "species": ["B", "B", "B", "B", "B", "B", "B", "B", "Hf", "Hf", "Hf", "Hf", "Hf", "Hf", "Hf", "Hf", "B", "B", "B", "B", "B", "B", "B", "B", "B", "B", "B", "B", "B", "B", "B", "B", "Hf", "Hf", "Hf", "Hf", "B", "B", "B", "B", "As", "As", "As", "As", "As", "As", "B", "B", "B", "B", "B", "B", "As", "As", "As", "As", "As", "As", "B", "B", "B", "B", "B", "B", "As", "As", "As", "As", "As", "As", "B", "B", "B", "B", "B", "B", "As", "As", "As", "As", "As", "As", "B", "B", "B", "B", "B", "B", "As", "As", "As", "As", "As", "As", "B", "B", "B", "B", "B", "B", "As", "As", "As", "As", "As", "As", "B", "B", "B", "B", "B", "B", "As", "As", "As", "As", "As", "As", "B", "B", "B", "B", "B", "B", "As", "As", "As", "As", "As", "As", "B", "B", "B", "B", "B", "B", "Hf", "Hf", "B", "B", "B", "B", "B", "B", "Hf", "Hf", "B", "B", "B", "B", "B", "B", "Hf", "Hf", "B", "B", "Hf", "Hf", "B", "B", "B", "B", "B", "B", "Hf", "Hf", "B", "B", "B", "B", "Hf", "Hf", "Hf", "Hf", "Hf", "Hf", "B", "B", "B", "B", "B", "B", "B", "B", "Hf", "Hf", "Hf", "Hf", "B", "B", "B", "B", "B", "B", "B", "B"], "cartesian_positions_angstrom": [[5.133, 4.776, -14.818], [1.748, 4.776, -14.818], [5.134, 8.156, -14.818], [1.75, 8.156, -14.818], [1.752, 9.856, -14.814], [5.137, 9.856, -14.814], [5.136, 3.074, -14.807], [1.752, 3.074, -14.807], [3.439, 6.469, -14.794], [0.054, 6.469, -14.794], [3.444, 1.389, -14.787], [0.06, 1.389, -14.787], [3.446, 9.006, -13.265], [0.062, 9.006, -13.264], [0.058, 3.93, -13.26], [3.442, 3.93, -13.26], [5.125, 5.617, -13.22], [1.74, 5.617, -13.22], [5.126, 7.311, -13.206], [1.742, 7.311, -13.206], [1.754, 0.54, -13.18], [5.138, 0.54, -13.18], [5.137, 2.234, -13.171], [1.753, 2.234, -13.171], [5.116, 4.765, -11.692], [1.731, 4.765, -11.692], [1.716, 8.141, -11.625], [1.777, 9.834, -11.627], [5.101, 8.141, -11.625], [5.162, 9.834, -11.627], [5.144, 3.096, -11.585], [1.759, 3.096, -11.585], [3.405, 6.443, -11.538], [0.02, 6.443, -11.538], [3.432, 1.398, -11.504], [0.047, 1.398, -11.504], [3.289, 8.896, -10.911], [6.673, 8.896, -10.911], [6.707, 3.973, -10.864], [3.322, 3.973, -10.864], [6.766, 5.142, -9.121], [3.381, 5.142, -9.121], [3.382, 9.009, -8.878], [6.767, 9.009, -8.878], [0.014, 1.326, -8.823], [3.398, 1.326, -8.823], [5.073, 5.043, -7.929], [1.689, 5.043, -7.929], [1.691, 8.566, -7.773], [5.075, 8.566, -7.773], [1.701, 1.621, -7.674], [5.086, 1.621, -7.674], [1.69, 6.768, -6.698], [5.074, 6.768, -6.698], [5.08, 3.398, -6.634], [1.696, 3.398, -6.634], [5.079, 0.0, -6.426], [1.694, -0.0, -6.426], [3.386, -0.01, -5.283], [3.387, 3.396, -5.419], [3.382, 6.771, -5.456], [0.001, -0.009, -5.283], [0.002, 3.396, -5.419], [-0.002, 6.771, -5.456], [3.385, 1.717, -4.174], [3.385, 5.085, -4.215], [3.385, 8.431, -4.178], [0.0, 1.717, -4.174], [0.001, 5.085, -4.215], [0.001, 8.431, -4.178], [5.077, 8.461, -2.992], [5.077, 1.692, -2.992], [5.077, 5.077, -2.992], [1.692, 8.461, -2.992], [1.692, 1.692, -2.992], [1.692, 5.077, -2.992], [5.077, 0.0, -1.795], [5.077, 3.384, -1.795], [5.077, 6.769, -1.795], [1.692, 0.0, -1.795], [1.692, 3.384, -1.795], [1.692, 6.769, -1.795], [0.0, 6.769, -0.598], [0.0, 0.0, -0.598], [0.0, 3.384, -0.598], [3.384, 6.769, -0.598], [3.384, 0.0, -0.598], [3.384, 3.384, -0.598], [0.0, 8.461, 0.598], [0.0, 1.692, 0.598], [0.0, 5.077, 0.598], [3.384, 8.461, 0.598], [3.384, 1.692, 0.598], [3.384, 5.077, 0.598], [1.692, 5.077, 1.795], [1.692, 8.461, 1.795], [1.692, 1.692, 1.795], [5.077, 5.077, 1.795], [5.077, 8.461, 1.795], [5.077, 1.692, 1.795], [1.692, 6.769, 2.992], [1.692, 0.0, 2.992], [1.692, 3.384, 2.992], [5.077, 6.769, 2.992], [5.077, 0.0, 2.992], [5.077, 3.384, 2.992], [3.384, 3.367, 4.175], [3.384, 6.777, 4.162], [3.384, 0.005, 4.221], [-0.0, 3.367, 4.175], [-0.001, 6.777, 4.162], [-0.001, 0.005, 4.221], [3.384, 5.074, 5.284], [3.384, 8.44, 5.407], [3.384, 1.714, 5.458], [-0.001, 5.074, 5.284], [-0.0, 8.44, 5.408], [-0.001, 1.714, 5.458], [5.076, 5.073, 6.417], [1.691, 5.073, 6.417], [5.076, 8.418, 6.618], [1.692, 8.418, 6.618], [5.075, 1.73, 6.698], [1.691, 1.729, 6.698], [5.077, 6.649, 7.713], [1.693, 6.649, 7.713], [1.692, 3.568, 7.788], [5.076, 3.568, 7.788], [5.077, 10.111, 7.827], [1.692, 10.111, 7.827], [6.769, 6.165, 8.873], [3.384, 6.165, 8.873], [3.383, 4.189, 8.914], [6.768, 4.189, 8.914], [3.384, 9.854, 9.032], [6.769, 9.854, 9.032], [5.074, 5.261, 10.402], [1.69, 5.261, 10.402], [3.383, 8.709, 10.458], [6.768, 8.709, 10.458], [6.768, 7.008, 10.455], [3.384, 7.008, 10.455], [3.383, 3.507, 10.522], [6.768, 3.507, 10.522], [1.689, 0.234, 10.576], [5.074, 0.234, 10.576], [6.767, 1.869, 10.628], [3.382, 1.869, 10.628], [6.767, 6.128, 12.031], [3.383, 6.128, 12.031], [6.767, 4.431, 12.05], [3.383, 4.431, 12.05], [1.69, 7.822, 12.046], [5.074, 7.822, 12.046], [6.767, 9.504, 12.112], [3.383, 9.504, 12.112], [5.074, 2.738, 12.112], [1.69, 2.738, 12.112], [6.767, 1.042, 12.151], [3.383, 1.042, 12.151], [3.383, 6.963, 13.655], [6.768, 6.963, 13.655], [6.767, 8.652, 13.674], [3.383, 8.652, 13.674], [5.074, 5.283, 13.651], [1.69, 5.283, 13.651], [6.767, 3.592, 13.68], [3.382, 3.592, 13.68], [6.768, 1.892, 13.712], [3.383, 1.892, 13.712], [1.69, 0.194, 13.709], [5.074, 0.194, 13.709], [1.69, 2.744, 15.266], [1.69, 7.81, 15.251], [5.074, 2.744, 15.266], [5.075, 7.81, 15.251], [3.383, 4.432, 15.252], [3.383, 9.499, 15.268], [6.767, 4.432, 15.252], [6.768, 9.499, 15.268], [3.383, 6.123, 15.247], [3.383, 1.046, 15.278], [6.768, 6.123, 15.247], [6.767, 1.046, 15.278], [1.69, 0.196, 16.845], [1.69, 5.28, 16.833], [5.074, 0.196, 16.845], [5.075, 5.28, 16.833], [3.382, 1.89, 16.846], [3.384, 6.967, 16.839], [6.766, 1.89, 16.846], [6.768, 6.967, 16.839], [3.382, 3.586, 16.84], [3.384, 8.656, 16.846], [6.767, 3.586, 16.84], [6.768, 8.656, 16.846]]}, "structure_relaxed_in_r2scan": {"lattice_angstrom": [[6.769, 0.0, 0.0], [0.0, 10.154, 0.0], [1.618, -3.775, 33.293]], "species": ["B", "B", "B", "B", "B", "B", "B", "B", "Hf", "Hf", "Hf", "Hf", "Hf", "Hf", "Hf", "Hf", "B", "B", "B", "B", "B", "B", "B", "B", "B", "B", "B", "B", "B", "B", "B", "B", "Hf", "Hf", "Hf", "Hf", "B", "B", "B", "B", "As", "As", "As", "As", "As", "As", "B", "B", "B", "B", "B", "B", "As", "As", "As", "As", "As", "As", "B", "B", "B", "B", "B", "B", "As", "As", "As", "As", "As", "As", "B", "B", "B", "B", "B", "B", "As", "As", "As", "As", "As", "As", "B", "B", "B", "B", "B", "B", "As", "As", "As", "As", "As", "As", "B", "B", "B", "B", "B", "B", "As", "As", "As", "As", "As", "As", "B", "B", "B", "B", "B", "B", "As", "As", "As", "As", "As", "As", "B", "B", "B", "B", "B", "B", "As", "As", "As", "As", "As", "As", "B", "B", "B", "B", "B", "B", "Hf", "Hf", "B", "B", "B", "B", "B", "B", "Hf", "Hf", "B", "B", "B", "B", "B", "B", "Hf", "Hf", "B", "B", "Hf", "Hf", "B", "B", "B", "B", "B", "B", "Hf", "Hf", "B", "B", "B", "B", "Hf", "Hf", "Hf", "Hf", "Hf", "Hf", "B", "B", "B", "B", "B", "B", "B", "B", "Hf", "Hf", "Hf", "Hf", "B", "B", "B", "B", "B", "B", "B", "B"], "cartesian_positions_angstrom": [[5.151, 4.798, -14.852], [1.766, 4.798, -14.852], [5.151, 8.177, -14.851], [1.766, 8.177, -14.851], [1.768, 9.878, -14.847], [5.153, 9.878, -14.847], [5.151, 3.096, -14.837], [1.767, 3.096, -14.837], [3.457, 6.487, -14.824], [0.072, 6.487, -14.824], [3.458, 1.408, -14.813], [0.074, 1.408, -14.813], [3.46, 9.024, -13.281], [0.076, 9.024, -13.281], [0.074, 3.956, -13.274], [3.459, 3.955, -13.274], [5.143, 5.644, -13.254], [1.758, 5.644, -13.254], [5.142, 7.327, -13.238], [1.758, 7.327, -13.238], [1.763, 0.567, -13.216], [5.147, 0.567, -13.216], [5.148, 2.253, -13.204], [1.763, 2.253, -13.204], [5.151, 4.804, -11.724], [1.766, 4.804, -11.724], [1.748, 8.151, -11.674], [1.778, 9.867, -11.66], [5.133, 8.151, -11.674], [5.163, 9.867, -11.66], [5.14, 3.111, -11.615], [1.755, 3.111, -11.615], [3.42, 6.465, -11.534], [0.036, 6.465, -11.534], [3.428, 1.416, -11.527], [0.043, 1.416, -11.527], [3.213, 8.938, -10.913], [6.598, 8.938, -10.913], [6.625, 3.964, -10.869], [3.24, 3.965, -10.869], [6.761, 5.141, -9.121], [3.377, 5.141, -9.121], [3.373, 9.027, -8.877], [6.758, 9.027, -8.877], [0.011, 1.359, -8.819], [3.396, 1.359, -8.819], [5.072, 5.019, -7.923], [1.687, 5.019, -7.923], [1.686, 8.561, -7.786], [5.07, 8.561, -7.786], [1.7, 1.624, -7.671], [5.084, 1.624, -7.671], [1.684, 6.763, -6.702], [5.069, 6.763, -6.702], [5.079, 3.388, -6.619], [1.695, 3.388, -6.619], [5.074, -0.004, -6.438], [1.689, -0.004, -6.438], [3.382, -0.018, -5.29], [3.386, 3.39, -5.409], [3.379, 6.769, -5.46], [-0.002, -0.018, -5.29], [0.002, 3.39, -5.409], [-0.005, 6.769, -5.459], [3.384, 1.711, -4.175], [3.384, 5.083, -4.216], [3.384, 8.427, -4.179], [-0.0, 1.711, -4.175], [-0.0, 5.083, -4.216], [-0.001, 8.428, -4.179], [5.077, 8.461, -2.992], [5.077, 1.692, -2.992], [5.077, 5.077, -2.992], [1.692, 8.461, -2.992], [1.692, 1.692, -2.992], [1.692, 5.077, -2.992], [5.077, 0.0, -1.795], [5.077, 3.384, -1.795], [5.077, 6.769, -1.795], [1.692, 0.0, -1.795], [1.692, 3.384, -1.795], [1.692, 6.769, -1.795], [0.0, 6.769, -0.598], [0.0, 0.0, -0.598], [0.0, 3.384, -0.598], [3.384, 6.769, -0.598], [3.384, 0.0, -0.598], [3.384, 3.384, -0.598], [0.0, 8.461, 0.598], [0.0, 1.692, 0.598], [0.0, 5.077, 0.598], [3.384, 8.461, 0.598], [3.384, 1.692, 0.598], [3.384, 5.077, 0.598], [1.692, 5.077, 1.795], [1.692, 8.461, 1.795], [1.692, 1.692, 1.795], [5.077, 5.077, 1.795], [5.077, 8.461, 1.795], [5.077, 1.692, 1.795], [1.692, 6.769, 2.992], [1.692, 0.0, 2.992], [1.692, 3.384, 2.992], [5.077, 6.769, 2.992], [5.077, 0.0, 2.992], [5.077, 3.384, 2.992], [3.384, 3.373, 4.177], [3.384, 6.781, 4.166], [3.384, 0.01, 4.224], [-0.0, 3.373, 4.177], [-0.0, 6.781, 4.166], [-0.0, 0.01, 4.224], [3.384, 5.08, 5.298], [3.384, 8.449, 5.412], [3.384, 1.72, 5.456], [-0.0, 5.08, 5.298], [-0.0, 8.449, 5.412], [-0.0, 1.72, 5.456], [5.077, 5.086, 6.429], [1.692, 5.086, 6.429], [5.077, 8.429, 6.628], [1.692, 8.429, 6.628], [5.076, 1.739, 6.696], [1.692, 1.739, 6.696], [5.076, 6.657, 7.724], [1.692, 6.657, 7.724], [1.692, 3.567, 7.787], [5.077, 3.567, 7.787], [5.076, 10.124, 7.831], [1.692, 10.124, 7.831], [6.769, 6.142, 8.866], [3.384, 6.142, 8.866], [3.384, 4.197, 8.903], [6.769, 4.197, 8.903], [3.384, 9.942, 9.061], [6.768, 9.942, 9.061], [5.076, 5.24, 10.448], [1.692, 5.24, 10.448], [3.384, 8.686, 10.486], [6.769, 8.686, 10.486], [6.769, 6.983, 10.469], [3.385, 6.983, 10.469], [3.384, 3.494, 10.524], [6.769, 3.494, 10.524], [1.692, 0.2, 10.616], [5.076, 0.2, 10.616], [6.768, 1.845, 10.624], [3.384, 1.845, 10.624], [6.768, 6.102, 12.04], [3.384, 6.102, 12.04], [6.769, 4.404, 12.055], [3.384, 4.404, 12.055], [1.692, 7.794, 12.038], [5.076, 7.794, 12.038], [6.768, 9.48, 12.124], [3.384, 9.48, 12.124], [5.076, 2.708, 12.094], [1.692, 2.708, 12.094], [6.768, 1.013, 12.158], [3.384, 1.013, 12.158], [3.384, 6.938, 13.662], [6.768, 6.938, 13.662], [6.769, 8.63, 13.685], [3.384, 8.63, 13.685], [5.076, 5.255, 13.673], [1.692, 5.255, 13.673], [6.768, 3.567, 13.679], [3.384, 3.567, 13.679], [6.768, 1.866, 13.711], [3.384, 1.866, 13.711], [1.692, 0.168, 13.727], [5.076, 0.168, 13.727], [1.692, 2.716, 15.282], [1.692, 7.785, 15.27], [5.076, 2.716, 15.282], [5.076, 7.785, 15.27], [3.384, 4.407, 15.265], [3.384, 9.474, 15.286], [6.768, 4.407, 15.265], [6.768, 9.474, 15.286], [3.384, 6.098, 15.262], [3.384, 1.021, 15.291], [6.769, 6.098, 15.262], [6.768, 1.021, 15.291], [1.691, 0.171, 16.863], [1.691, 5.252, 16.852], [5.076, 0.171, 16.863], [5.076, 5.252, 16.852], [3.382, 1.864, 16.868], [3.384, 6.942, 16.864], [6.767, 1.864, 16.868], [6.768, 6.942, 16.864], [3.383, 3.561, 16.861], [3.383, 8.633, 16.871], [6.767, 3.561, 16.861], [6.768, 8.633, 16.871]]}}], "run_times": ["structure search with the learned potential PET-MAD (196 atoms): 815 s on 16 vCPUs (AMD EPYC).", "r²SCAN relaxation in our DFT code (196 atoms): 230 s on 16 vCPUs (Intel Xeon).", "r²SCAN single point in our DFT code (196 atoms): 915 s on 16 vCPUs (AMD EPYC)."]}